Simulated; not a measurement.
{"material": "amorphous Sc₀.₈Ba₀.₂O₁.₄ on InSb", "family": "amorphous insulators on silicon, germanium and other cubic channels", "design": {"channel": "InSb", "host": "Sc", "guest": "Ba", "share": 0.2, "nitrogen": 0}, "what": "one cell of amorphous Sc₀.₈Ba₀.₂O₁.₄", "formula": "Ba9Sc36O63", "method": "Quenched from the melt with the learned potential PET-MAD, which also gave the vibrations, and relaxed with its cell in r²SCAN (our DFT code). The gap with vibrations is from one snapshot, so its difference from the gap at rest is noisy. A gap is at Γ. It passes over one filled level for every 20 anions, and up to as many empty ones that are spread over fewer than ten atoms. Our DFT code is version 0.2.0, and VASP is version 6.6.1, in our patched build r10. PET-MAD gives forces in two ways, as the gradient of its energy and by a quicker direct prediction, which needn't agree with it. This cell was quenched with the gradient, and the glasses in the method's own check against measurements with the direct forces. The optical permittivity is from r²SCAN in VASP.", "check_against_measurements": {"summary": "This method failed its check, against internal photoemission from one group on 12 channels and photoemission from seven groups on silicon. Between channels, a change in the insulator's conduction edge over the channel's valence edge was 0.68 eV off (root mean square), where 0.5 was allowed and predicting no change gives 0.70. A change of insulator was 0.69 eV off for electrons, against 0.64, and 0.87 for holes, against 0.92. Without silica, both were about twice as far off as predicting no change. Against internal photoemission, the conduction edges of insulators other than silica lay 0.5 eV too low on silicon, on average, and 0.5 eV too high on germanium. Barriers for holes were 0.7 eV too high on average, and Al₂O₃'s and HfO₂'s on silicon 0.9 to 2.3 eV too high. Nine of the alloy channels weren't compared, SiGe among them. The channel's gap, which the barrier for electrons subtracts, is unchecked, as are the density, the permittivity and the bonds.", "properties": {}}, "caveats": ["By our own rule, a cell is partly crystallised if its cations' strongest Bragg peak is over half a perfect crystal's. Glassy ones have 0.15 to 0.4 of it, and some lie between.", "The hybrid's gaps of these glasses can miss those of real films by about 2 eV either way. Silica's is 9.9 eV against a measured 8.9 (Afanas'ev and Stesmans, 2000)."], "quench_ps": 14.4, "partly_crystallised": false, "density_g_cm3": 4.035, "optical_permittivity_zz": 3.852, "gap_ev": {"r2scan": 4.258, "hse06": 5.267, "dielectric_dependent_pbe0": 6.093, "dielectric_dependent_pbe0_with_vibrations": 5.625}, "cations": {"Ba": {"anions_around": 6.667, "median_bond_angstrom": 2.773}, "Sc": {"anions_around": 5.278, "median_bond_angstrom": 2.075}}, "largest_force_left_ev_angstrom": 0.05, "structure_from_learned_potential": {"lattice_angstrom": [[11.692, 0.0, 0.0], [0.0, 11.692, 0.0], [0.0, 0.0, 11.692]], "sites_fractional": [["O", 0.9084, 0.5921, 0.6047], ["O", 0.1102, 0.421, 0.4909], ["Ba", 0.528, 0.9666, 0.009], ["O", 0.775, 0.7724, 0.3068], ["O", 0.519, 0.6029, 0.7597], ["Sc", 0.5268, 0.7695, 0.7918], ["O", 0.4676, 0.8455, 0.1691], ["Sc", 0.2909, 0.3958, 0.498], ["O", 0.5238, 0.1674, 0.2023], ["Sc", 0.2164, 0.1297, 0.9806], ["O", 0.0164, 0.4344, 0.0445], ["Sc", 0.2065, 0.6489, 0.3432], ["O", 0.8335, 0.3607, 0.5626], ["Sc", 0.8674, 0.3862, 0.1394], ["O", 0.0384, 0.1764, 0.9591], ["Sc", 0.9263, 0.2519, 0.6515], ["O", 0.8448, 0.6651, 0.8895], ["Sc", 0.0844, 0.5021, 0.6432], ["Sc", 0.8065, 0.8242, 0.9695], ["O", 0.4203, 0.3549, 0.8265], ["O", 0.536, 0.8089, 0.3814], ["O", 0.6246, 0.1663, 0.9307], ["Sc", 0.5346, 0.438, 0.7262], ["Sc", 0.0389, 0.3419, 0.9001], ["Sc", 0.7967, 0.961, 0.2241], ["Sc", 0.651, 0.2357, 0.0982], ["O", 0.1235, 0.5317, 0.2392], ["O", 0.9325, 0.756, 0.0969], ["Sc", 0.2286, 0.817, 0.5891], ["O", 0.6874, 0.6335, 0.4956], ["Sc", 0.6949, 0.8058, 0.474], ["Sc", 0.2904, 0.1129, 0.4736], ["Sc", 0.9662, 0.603, 0.0012], ["Ba", 0.5065, 0.4162, 0.2822], ["Ba", 0.1267, 0.8552, 0.0957], ["O", 0.1202, 0.1006, 0.4246], ["O", 0.4412, 0.7519, 0.9431], ["O", 0.2047, 0.3705, 0.922], ["O", 0.386, 0.1772, 0.0107], ["Ba", 0.7383, 0.9895, 0.7185], ["O", 0.1937, 0.1071, 0.1596], ["O", 0.5933, 0.242, 0.4204], ["Sc", 0.3446, 0.1879, 0.2068], ["Ba", 0.108, 0.0323, 0.7518], ["O", 0.4971, 0.0115, 0.7831], ["O", 0.0303, 0.7103, 0.3727], ["O", 0.0688, 0.8858, 0.5755], ["Ba", 0.2786, 0.6257, 0.8328], ["Ba", 0.6449, 0.5613, 0.9931], ["O", 0.593, 0.8478, 0.6188], ["Sc", 0.6131, 0.7717, 0.2291], ["O", 0.2984, 0.346, 0.1508], ["O", 0.3208, 0.5316, 0.3977], ["Sc", 0.5032, 0.2462, 0.5613], ["O", 0.7911, 0.1004, 0.1216], ["O", 0.7054, 0.4514, 0.7919], ["O", 0.2829, 0.1559, 0.8142], ["O", 0.9869, 0.4908, 0.8068], ["Sc", 0.4454, 0.9521, 0.6364], ["Sc", 0.389, 0.3634, 0.0036], ["O", 0.7249, 0.3371, 0.2162], ["Sc", 0.2568, 0.3113, 0.7511], ["O", 0.8523, 0.8592, 0.5249], ["O", 0.5855, 0.2524, 0.7143], ["Sc", 0.8406, 0.5564, 0.7621], ["O", 0.4765, 0.0773, 0.522], ["Sc", 0.4025, 0.6902, 0.0986], ["Sc", 0.1866, 0.4827, 0.0843], ["O", 0.2777, 0.739, 0.2165], ["O", 0.5447, 0.627, 0.1766], ["O", 0.1934, 0.9732, 0.9389], ["O", 0.889, 0.5089, 0.3453], ["O", 0.9126, 0.107, 0.5695], ["Sc", 0.0683, 0.1353, 0.2683], ["O", 0.9513, 0.0095, 0.2965], ["Sc", 0.7126, 0.2828, 0.8414], ["Ba", 0.4652, 0.6455, 0.5297], ["O", 0.0772, 0.294, 0.7227], ["Sc", 0.5417, 0.0888, 0.3565], ["O", 0.8473, 0.1935, 0.7927], ["Sc", 0.8754, 0.1253, 0.9705], ["O", 0.1322, 0.6356, 0.0023], ["O", 0.7062, 0.8626, 0.1071], ["O", 0.8782, 0.9653, 0.9085], ["O", 0.8083, 0.3044, 0.9941], ["Sc", 0.9835, 0.7385, 0.5352], ["O", 0.669, 0.8275, 0.8661], ["O", 0.3209, 0.2455, 0.5956], ["Sc", 0.4619, 0.1712, 0.8396], ["O", 0.2781, 0.9844, 0.594], ["O", 0.6911, 0.0054, 0.3467], ["O", 0.3701, 0.7927, 0.69], ["O", 0.8391, 0.5545, 0.1205], ["Sc", 0.898, 0.6696, 0.2509], ["O", 0.1271, 0.6694, 0.6229], ["O", 0.9849, 0.2886, 0.2575], ["Ba", 0.799, 0.2151, 0.3825], ["O", 0.2492, 0.4666, 0.6659], ["O", 0.368, 0.0296, 0.3261], ["Sc", 0.98, 0.9888, 0.473], ["O", 0.2891, 0.7756, 0.4405], ["O", 0.4784, 0.4207, 0.5645], ["O", 0.35, 0.5366, 0.0324], ["Sc", 0.3807, 0.8587, 0.3153], ["O", 0.5519, 0.3727, 0.0499], ["Sc", 0.8039, 0.5139, 0.4914], ["Sc", 0.0398, 0.4287, 0.3397], ["O", 0.3345, 0.2607, 0.3735]]}, "structure_after_r2scan": {"lattice_angstrom": [[11.59, 0.057, 0.133], [0.057, 11.62, 0.027], [0.133, 0.027, 11.805]], "sites_fractional": [["O", 0.9037, 0.5976, 0.607], ["O", 0.1089, 0.4223, 0.4905], ["Ba", 0.527, 0.9638, 0.0079], ["O", 0.7723, 0.777, 0.3051], ["O", 0.5177, 0.6042, 0.7562], ["Sc", 0.5275, 0.7717, 0.7891], ["O", 0.4649, 0.8445, 0.1691], ["Sc", 0.2899, 0.3953, 0.497], ["O", 0.524, 0.1666, 0.2027], ["Sc", 0.2189, 0.1311, 0.9803], ["O", 0.0147, 0.4367, 0.0389], ["Sc", 0.2035, 0.6489, 0.344], ["O", 0.8347, 0.362, 0.5628], ["Sc", 0.8684, 0.3849, 0.1388], ["O", 0.0389, 0.1742, 0.9622], ["Sc", 0.9305, 0.2542, 0.6519], ["O", 0.8537, 0.6627, 0.8947], ["Sc", 0.0841, 0.5076, 0.6391], ["Sc", 0.8065, 0.8249, 0.9672], ["O", 0.422, 0.3555, 0.8258], ["O", 0.5324, 0.8126, 0.3796], ["O", 0.6323, 0.1605, 0.9305], ["Sc", 0.5376, 0.4382, 0.7252], ["Sc", 0.0381, 0.338, 0.8982], ["Sc", 0.7987, 0.9558, 0.2238], ["Sc", 0.6532, 0.2318, 0.0982], ["O", 0.1195, 0.5326, 0.2378], ["O", 0.9309, 0.7616, 0.1039], ["Sc", 0.226, 0.82, 0.5898], ["O", 0.6843, 0.6374, 0.4908], ["Sc", 0.6908, 0.8117, 0.4716], ["Sc", 0.2887, 0.1146, 0.4729], ["Sc", 0.9668, 0.6097, 0.013], ["Ba", 0.5073, 0.4161, 0.281], ["Ba", 0.1262, 0.86, 0.1002], ["O", 0.1186, 0.1025, 0.4204], ["O", 0.4432, 0.7509, 0.9432], ["O", 0.2051, 0.3656, 0.9219], ["O", 0.3903, 0.1763, 0.0099], ["Ba", 0.7399, 0.9918, 0.7176], ["O", 0.1968, 0.1032, 0.1586], ["O", 0.5917, 0.2415, 0.4186], ["Sc", 0.3448, 0.1866, 0.207], ["Ba", 0.1057, 0.0327, 0.7577], ["O", 0.5007, 0.008, 0.7833], ["O", 0.0281, 0.7107, 0.3766], ["O", 0.0649, 0.8906, 0.577], ["Ba", 0.2816, 0.6236, 0.8329], ["Ba", 0.6441, 0.5628, 0.9927], ["O", 0.5908, 0.8481, 0.6187], ["Sc", 0.6106, 0.77, 0.2279], ["O", 0.2959, 0.3446, 0.1481], ["O", 0.321, 0.5318, 0.3973], ["Sc", 0.5064, 0.2452, 0.5635], ["O", 0.7922, 0.0966, 0.1198], ["O", 0.7065, 0.4535, 0.7933], ["O", 0.291, 0.1528, 0.8144], ["O", 0.9851, 0.4741, 0.7899], ["Sc", 0.4429, 0.9539, 0.6385], ["Sc", 0.3917, 0.3623, 0.0019], ["O", 0.7242, 0.3342, 0.2152], ["Sc", 0.2586, 0.3083, 0.7499], ["O", 0.8487, 0.8634, 0.5233], ["O", 0.5902, 0.2503, 0.7151], ["Sc", 0.843, 0.5569, 0.7647], ["O", 0.4772, 0.0768, 0.5218], ["Sc", 0.3997, 0.6901, 0.0985], ["Sc", 0.1849, 0.4795, 0.0828], ["O", 0.2744, 0.7394, 0.2178], ["O", 0.5416, 0.6253, 0.1762], ["O", 0.1966, 0.9731, 0.9421], ["O", 0.8875, 0.5102, 0.3503], ["O", 0.9085, 0.1106, 0.5695], ["Sc", 0.0679, 0.1346, 0.2654], ["O", 0.9519, 0.0085, 0.2948], ["Sc", 0.7149, 0.284, 0.8441], ["Ba", 0.462, 0.6462, 0.53], ["O", 0.0843, 0.2749, 0.7267], ["Sc", 0.5415, 0.0873, 0.3569], ["O", 0.8526, 0.1959, 0.7941], ["Sc", 0.8741, 0.1238, 0.9684], ["O", 0.1346, 0.6378, 0.0048], ["O", 0.704, 0.8613, 0.1051], ["O", 0.8806, 0.9641, 0.904], ["O", 0.8101, 0.3044, 0.9943], ["Sc", 0.98, 0.7438, 0.5379], ["O", 0.6725, 0.8234, 0.8631], ["O", 0.3231, 0.2459, 0.5936], ["Sc", 0.4666, 0.1693, 0.8406], ["O", 0.275, 0.9873, 0.5936], ["O", 0.6934, 0.0047, 0.348], ["O", 0.3667, 0.7952, 0.6912], ["O", 0.8389, 0.5561, 0.1293], ["Sc", 0.8977, 0.6701, 0.2567], ["O", 0.1243, 0.6744, 0.625], ["O", 0.9848, 0.2906, 0.2549], ["Ba", 0.7995, 0.2164, 0.384], ["O", 0.2475, 0.466, 0.665], ["O", 0.3671, 0.0315, 0.3279], ["Sc", 0.9786, 0.9922, 0.4724], ["O", 0.2841, 0.7751, 0.4404], ["O", 0.4823, 0.4204, 0.5658], ["O", 0.3512, 0.5351, 0.0318], ["Sc", 0.3765, 0.8589, 0.3155], ["O", 0.5567, 0.3704, 0.0435], ["Sc", 0.8022, 0.5167, 0.4959], ["Sc", 0.0384, 0.4281, 0.3408], ["O", 0.3287, 0.2626, 0.3711]]}, "run_times": ["r²SCAN and HSE06 on the channel's crystal in our DFT code (8 atoms): 59 s on 16 vCPUs (AMD EPYC).", "melt and quench of the insulator on the channel with PET-MAD, 10 runs (280 atoms): 749 to 1,735 s each on 16 vCPUs (AMD EPYC, Intel Xeon).", "r²SCAN relaxation of the stack in our DFT code, 10 runs (280 atoms): 552 to 1,532 s each on 16 vCPUs (AMD EPYC, Intel Xeon).", "melt, quench and vibrations of the glass with PET-MAD, on its energy's gradient, 6 runs (108 atoms): 1,756 to 2,033 s each on 4 vCPUs (Intel Xeon).", "r²SCAN relaxation of the glass in our DFT code, 6 runs (108 atoms): 149 to 285 s each on 16 vCPUs (AMD EPYC, Intel Xeon).", "levels of the glass in our DFT code, once with HSE06 and twice with dielectric-dependent PBE0, 6 runs (108 atoms): 293 to 520 s each on 16 vCPUs (AMD EPYC, Intel Xeon)."]}